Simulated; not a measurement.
{"formula": "Fe2RhO6", "space_group": "P4_2/mnm", "property": "magnetic ordering temperature, exchange couplings and magnons", "method": {"name": "r²SCAN linear response, with a classical Monte Carlo", "program": "The DFT code and UppASD 6.0.2"}, "notes": ["These values belong to the calculated collinear order, which may well not be the real one, and another order would have others.", "The spins are turned slightly, with all the electrons free to relax, and the energy is mapped on E = −Σ J e·e over pairs of unit vectors, so a positive J favours parallel spins.", "The response leaves out the U with which the crystal was relaxed.", "The model leaves out anisotropy, which can hold a collinear order against a small gain.", "The Curie–Weiss temperature is much rougher than an ordering temperature, and can have the wrong sign where couplings compete.", "A coupling's neighbours are the number of such pairs that an atom of its first site has, on average.", "An element's sites are numbered as they come in the structure.", "The remaining notes are on the crystal's structure and ground state.", "r²SCAN+U can choose the wrong magnetic order, or give one to a crystal that really has none."], "caution": "Some of these results are doubtful; see the notes after them.", "structure": {"cell": {"a": 4.478, "c": 9.114}, "sites": [["Fe", "4e", 0, 0, 0.3342], ["Rh", "2a", 0, 0, 0], ["O", "4f", 0.2998, 0.2998, 0], ["O", "8j", 0.3041, 0.3041, 0.3328]], "relaxed_in": "r²SCAN+U (U = 2.5 eV on Fe)", "starting_structure": "a calculated one from the Alexandria database"}, "values": {"curie_temperature_K": null, "mean_field_temperature_K": null, "curie_weiss_temperature_K": 171, "model_keeps_the_order": false, "magnon_bandwidth_meV": null, "mean_spins_with_what_they_induce_μB": {"Fe": 3.5}, "chief_couplings": [{"pair": "Fe–Fe", "distance_Å": 3.02, "neighbours": 1, "J_meV": 29.7}, {"pair": "Fe–Fe", "distance_Å": 3.52, "neighbours": 4, "J_meV": -0.9}, {"pair": "Fe–Fe", "distance_Å": 4.48, "neighbours": 4, "J_meV": -2.0}, {"pair": "Fe–Fe", "distance_Å": 5.4, "neighbours": 4, "J_meV": -0.8}, {"pair": "Fe–Fe", "distance_Å": 5.55, "neighbours": 4, "J_meV": 3.5}, {"pair": "Fe–Fe", "distance_Å": 5.55, "neighbours": 4, "J_meV": -0.4}, {"pair": "Fe–Fe", "distance_Å": 6.09, "neighbours": 1, "J_meV": -1.9}, {"pair": "Fe–Fe", "distance_Å": 6.33, "neighbours": 2, "J_meV": 5.2}, {"pair": "Fe–Fe", "distance_Å": 6.33, "neighbours": 2, "J_meV": 3.9}]}, "ground_state": {"method": "r²SCAN+U", "program": "dft", "energy_above_hull_meV_per_atom": 108, "magnetic_order": "ferrimagnetic"}, "notes_on_the_results": {"notes": ["An oxide or a halide without a gap is often a false metal, whose couplings can be far from the real crystal's.", "In this calculation it is a metal. The moments on Rh (0.62 μB) and O2 (0.11 μB) count as induced, and not as spins. Induced moments are by Hirshfeld's partitioning.", "All of one atom's couplings add up to: Fe +44.2 meV. The model fades them out between 12 and 24 Å, and each sum is of the faded ones, though the chief couplings are given whole.", "Cooled in UppASD, the model ends in a spiral or canted state, 9.7 meV per spin below this order. That gain is 30.5% of the cooled state's energy. In that state the Fe–Fe pairs at 4.48 Å that are parallel in this order have a mean cosine of −1.00, and the Fe–Fe pairs at 5.55 Å that are parallel in this order have a mean cosine of 0.00.", "In a classical Monte Carlo (UppASD) the cooled state orders at 153 K, against 246 K in mean field. Since that state isn't the collinear order that was calculated, neither of its temperatures is given as a value. Couplings from small turns may not hold so far from the calculated order, so they suggest only that turning some spins would lower it.", "The response is on a k-mesh of 486 points, with a smearing of 0.1 eV.", "A metal's distant couplings converge slowly. In our test on 142 metals of up to 16 atoms, by the force theorem, a k-mesh 1.5 times as fine, with the couplings faded out by 36 Å, changed the mean-field temperature by a median 1%. It changed those stiffnesses and magnon speeds that we would give as values by a median 3%, and one in ten by over 14%, and it reversed the order's stability against small turns in 9 of the metals.", "The remaining notes are on the crystal's structure and ground state.", "The crystal comes out as a metal with its U, which suits insulators: a U favours moments, and an order of charges or orbitals that would open a gap can be missed.", "The ground state leaves out spin–orbit coupling, which is strong on Rh, and can change or remove the moments, and with them the order and any gap."]}, "run_times": {"this_property": ["r²SCAN single point (18 atoms, 72 k-points, spin-polarised, light settings): 30 s on 4 vCPUs (AMD EPYC).", "r²SCAN single point with exchange couplings (18 atoms, 486 k-points, spin-polarised): 40 min on 8 vCPUs (Intel Xeon).", "UppASD, classical Heisenberg Monte Carlo temperature scan with the model's ground state (4 spins and 2,546 couplings per cell, supercells of some thousands of spins): 21 min on 2 vCPUs (Intel Xeon).", "Together these used 6.1 vCPU-hours."]}}